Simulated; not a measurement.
{"formula": "Rb3K2PuO6", "space_group": "C2/m", "property": "relaxed structure and formation energy", "method": {"name": "r²SCAN+U (U = 1 eV on Pu)", "program": "dft", "known_error": "On 18 oxides and halides of Np and Pu in our tests, each left out of the fit of its elements' energies, it missed measured formation enthalpies by 0.04 eV per atom on average, but, partly against estimated enthalpies, it put some halides 0.05 to 0.27 too low."}, "notes": ["A learned potential took the relaxation's first steps, and DFT finished it. No distortion of lower symmetry was looked for, except any that an order of spins or orbitals brings, so the crystal may be unstable against one.", "The values with spin–orbit coupling rest on a further run, with no atom moved and the spins started along c. All the others leave it out.", "The hull is built from a list of measured and predicted phases of these elements, in the same method. Most of those were relaxed by a learned potential and then loosely by DFT, which in a few left the potential's cell as it was.", "The energies of the metals with a U, and of O₂, F₂ and Cl₂, each have a shift that is fitted to measured formation enthalpies.", "The density takes Pu's mass number as 244.", "A label such as Rb1 counts that element's sites, in the structure's order.", "The formation energy is relative to bcc Rb, bcc K, Pu's fitted energy and O₂'s fitted energy.", "Our list of phases has no other structure of this formula, so none was compared.", "The moments on plutonium are the spins alone, without the orbital moment, which opposes the spin and is usually as large or larger. The real moments on plutonium, and their order, may be quite different, or they may vanish.", "Plutonium has no stable isotope, so this crystal is radioactive.", "The formation energy isn't corrected for spin–orbit coupling.", "In our tests on NpO₂ and PuO₂, the gap in r²SCAN+U was 0.9 to 1.4 eV too narrow (against the measured gaps in McCleskey et al., J. Appl. Phys. 113, 013515, 2013).", "With spin–orbit coupling a gap in r²SCAN+U is usually too narrow, so it needn't be nearer the real one than the gap without.", "r²SCAN+U can choose the wrong magnetic order, or give one to a crystal that really has none."], "caution": "Some of these results are doubtful; see the notes after them.", "structure": {"cell": {"a": 6.552, "b": 11.216, "c": 6.583, "beta": 109.21}, "sites": [["Rb", "2a", 0, 0, 0], ["Rb", "4g", 0, 0.3256, 0], ["K", "4h", 0, 0.1656, 0.5], ["Pu", "2d", 0, 0.5, 0.5], ["O", "4i", 0.3133, 0, 0.6912], ["O", "8j", 0.1896, 0.3725, 0.6879]], "relaxed_in": "r²SCAN+U (U = 1 eV on Pu)", "before_relaxation": {"source": "a calculated one from the Alexandria database", "space_group": "C2/m", "cell": {"a": 6.648, "b": 11.413, "c": 6.682, "beta": 109.47}, "sites": [["Rb", "2a", 0, 0, 0], ["Rb", "4g", 0, 0.3301, 0], ["K", "4h", 0, 0.1662, 0.5], ["Pu", "2d", 0, 0.5, 0.5], ["O", "4i", 0.3133, 0, 0.6885], ["O", "8j", 0.1887, 0.3736, 0.6885]]}}, "values": {"formation_energy_eV_per_atom": -2.07, "energy_above_hull_meV_per_atom": 0, "band_gap_eV": 2.46, "gap_is_direct": false, "least_direct_gap_eV": 2.52, "density_g_per_cm3": 4.9, "volume_Å3_per_atom": 19.04, "magnetic_order": "ferromagnetic", "kind_of_order_is_decided_in_this_method": false, "net_moment_μB_per_formula_unit": 1.0, "band_gap_with_spin_orbit_eV": 1.95, "dimensions_of_bonding": 3, "is_polar": false, "nearest_neighbours_Å": {"Pu–O": 2.02, "K–O": 2.73, "Rb–O": 2.77}, "neighbours": {"Rb1": "6 O (4 at 2.77 and 2 at 3.33 Å)", "Rb2": "6 O (2 at 2.78, 2 at 2.80 and 2 at 3.25 Å)", "K": "6 O (2 at 2.73, 2 at 2.74 and 2 at 2.75 Å)", "Pu": "6 O (2 at 2.02 and 4 at 2.03 Å) [PuO₆ octahedron]", "O1": "1 Pu at 2.02 Å, 2 K at 2.75 Å and 3 Rb (2 at 2.80 and 1 at 3.33 Å)", "O2": "1 Pu at 2.03 Å, 2 K at 2.73 and 2.74 Å and 3 Rb (1 at 2.77, 1 at 2.78 and 1 at 3.25 Å)"}, "shortest_distances_of_other_pairs_Å": {"Rb–Rb": 3.65, "K–K": 3.71, "Rb–K": 3.75, "K–Pu": 3.75, "Rb–Pu": 3.8}, "lowest_mixture_of_other_formulas": [{"formula": "Rb5PuO6", "space_group": "C2/m", "share_of_atoms": 0.6, "formation_energy_eV_per_atom": -2.041, "structure_is_from": "Alexandria"}, {"formula": "K5PuO6", "space_group": "C2/m", "share_of_atoms": 0.4, "formation_energy_eV_per_atom": -2.103, "structure_is_from": "Alexandria"}], "energy_above_that_mixture_meV_per_atom": -4}, "notes_on_the_results": {"notes": ["The lowest orders that were compared lie within 1 meV per magnetic atom of each other, so in this method the crystal would order only below about 10 K, if at all, unless other pairs of spins couple more strongly.", "The magnetic order is undecided, since the lowest states are too close to rank with confidence.", "Occupations of the f shells' natural orbitals, out of 1 for each spin, with U = 1 eV on Pu: Pu, majority 0.99, 0.51 × 3, 0.23 × 2, 0.22 and minority 0.34 × 3, 0.20 × 3, 0.00. These 5f orbitals are found without spin–orbit coupling, which would mix them, so the real states are combinations of them.", "The electrons with a U may settle in several states, and this is the lowest that a search found in this cell.", "The band gap runs from the top of the valence bands at the zone-boundary point k = (0, 1, 0) in the minority spin to the bottom of the conduction bands at Γ in the other. The least direct gap within one spin lies at the zone-boundary point k = (0, 1, 0). Here k is in the reciprocal axes of the conventional cell."]}, "run_times": {"relaxation_and_ground_state": ["The learned potential PET-OMat, first guess at the structure, which DFT may not use (12 atoms): 8 s on 4 vCPUs (Intel Xeon).", "r²SCAN+U single point, 13 runs: from 6 s (12 atoms, 3×3×3 k-mesh, light settings) to 74 s (24 atoms, 16 k-points, spin-polarised, light settings) on 4 vCPUs, summing to 6.9 min.", "r²SCAN+U single point, 6 runs (spin-polarised): from 11 s (24 atoms, 18 k-points, light settings) to 36 s (12 atoms, 192 k-points) on 16 vCPUs, summing to 2.2 min.", "r²SCAN+U search for the lowest filling of the orbitals, 2 runs (12 atoms, 18 k-points, spin-polarised, light settings): 27 to 62 s each on 4 vCPUs (Intel Xeon).", "r²SCAN+U relaxation (12 atoms, 36 k-points, spin-polarised, 6 steps): 46 s on 16 vCPUs (Intel Xeon).", "r²SCAN+U single point with band energies, 2 runs (12 atoms, 192 k-points, spin-polarised): 21 s (bands at 60 k-points) and 42 s (bands at 107 k-points) on 16 vCPUs.", "r²SCAN+U single point with band energies (12 atoms, 3×3×3 k-mesh, bands at 10 k-points, spin-polarised): 23 s on 4 vCPUs (AMD EPYC).", "r²SCAN+U+SOC single point with band energies, 2 runs (12 atoms, 3×3×3 k-mesh): 53 s (bands at 10 k-points) and 3.9 min (with a search for the band edges over many further k-points) on 16 vCPUs (Intel Xeon).", "Together these used 2.9 vCPU-hours."]}}